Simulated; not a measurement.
{"formula": "Rb4B9Se9", "space_group": "P-1", "property": "electric field gradients and quadrupole couplings", "method": {"name": "r²SCAN", "program": "dft", "known_error": "In our tests on 74 crystals, 83 quadrupole couplings of various elements lay typically 10% from the measured ones, and within 25% four times in five, though small ones can be far off."}, "notes": ["The gradients are for atoms at rest. Vzz is the tensor's principal value of largest size. A coupling is the size of eQVzz/h, for the isotope's tabulated quadrupole moment Q (Stone, IAEA, INDC(NDS)-0833, 2021). A site's number counts its element's sites in the structure's order.", "The remaining notes are on the crystal's structure and ground state.", "The gap in r²SCAN is typically 20 to 30% too narrow, by our tests."], "caution": "Some of these results are doubtful; see the notes after them.", "structure": {"cell": {"a": 10.497, "b": 10.639, "c": 11.035, "alpha": 91.17, "beta": 104.54, "gamma": 109.55}, "sites": [["Rb", "2i", 0.1129, 0.3743, 0.1325], ["Rb", "2i", 0.1387, 0.0033, 0.3661], ["Rb", "2i", 0.2521, 0.63, 0.4751], ["Rb", "2i", 0.3277, 0.3845, 0.7474], ["B", "2i", 0.1357, 0.8206, 0.6853], ["B", "2i", 0.165, 0.76, 0.143], ["B", "2i", 0.3373, 0.9673, 0.0167], ["B", "2i", 0.3737, 0.8617, 0.9147], ["B", "2i", 0.3793, 0.0242, 0.8765], ["B", "2i", 0.4231, 0.2574, 0.254], ["B", "2i", 0.4398, 0.8687, 0.0806], ["B", "2i", 0.4519, 0.1347, 0.0202], ["B", "2i", 0.4891, 0.0377, 0.1444], ["Se", "2i", 0.0147, 0.6504, 0.2035], ["Se", "2i", 0.0231, 0.2594, 0.4559], ["Se", "2i", 0.1486, 0.9123, 0.0494], ["Se", "2i", 0.2174, 0.7104, 0.7997], ["Se", "2i", 0.2253, 0.0195, 0.7238], ["Se", "2i", 0.3426, 0.7218, 0.1716], ["Se", "2i", 0.4024, 0.376, 0.3722], ["Se", "2i", 0.4035, 0.29, 0.0742], ["Se", "2i", 0.472, 0.1001, 0.3092]], "relaxed_in": "r²SCAN", "starting_structure": "a measured one from the Crystallography Open Database"}, "values": {"sites": {"Rb1": {"Vzz_1e21_V_per_m2": -2.28, "asymmetry": 0.54, "isotope": "87Rb", "quadrupole_coupling_size_MHz": 7.36, "highest_NQR_line_MHz": 3.85}, "Rb2": {"Vzz_1e21_V_per_m2": 3.07, "asymmetry": 0.23, "isotope": "87Rb", "quadrupole_coupling_size_MHz": 9.92, "highest_NQR_line_MHz": 5.0}, "Rb3": {"Vzz_1e21_V_per_m2": -4.04, "asymmetry": 0.8, "isotope": "87Rb", "quadrupole_coupling_size_MHz": 13.0, "highest_NQR_line_MHz": 7.19}, "Rb4": {"Vzz_1e21_V_per_m2": -3.26, "asymmetry": 0.92, "isotope": "87Rb", "quadrupole_coupling_size_MHz": 10.5, "highest_NQR_line_MHz": 5.97}, "B1": {"Vzz_1e21_V_per_m2": 1.95, "asymmetry": 0.54, "Vzz_axis": "at 89° to its shortest bond (to Se)", "isotope": "11B", "quadrupole_coupling_size_MHz": 1.91, "highest_NQR_line_MHz": 1.0}, "B2": {"Vzz_1e21_V_per_m2": 2.0, "asymmetry": 0.55, "Vzz_axis": "at 90° to its shortest bond (to Se)", "isotope": "11B", "quadrupole_coupling_size_MHz": 1.97, "highest_NQR_line_MHz": 1.03}, "B3": {"Vzz_1e21_V_per_m2": 0.29, "asymmetry": 0.56, "Vzz_axis": "along a", "isotope": "11B", "quadrupole_coupling_size_MHz": 0.284, "highest_NQR_line_MHz": 0.149}, "B4": {"Vzz_1e21_V_per_m2": 0.31, "asymmetry": 0.53, "Vzz_axis": "at 56° to its shortest bond (to B)", "isotope": "11B", "quadrupole_coupling_size_MHz": 0.306, "highest_NQR_line_MHz": 0.16}, "B5": {"Vzz_1e21_V_per_m2": 0.36, "asymmetry": 0.28, "Vzz_axis": "at 58° to its shortest bond (to B)", "isotope": "11B", "quadrupole_coupling_size_MHz": 0.352, "highest_NQR_line_MHz": 0.178}, "B6": {"Vzz_1e21_V_per_m2": 2.01, "asymmetry": 0.61, "Vzz_axis": "at 88° to its shortest bond (to Se)", "isotope": "11B", "quadrupole_coupling_size_MHz": 1.97, "highest_NQR_line_MHz": 1.04}, "B7": {"Vzz_1e21_V_per_m2": 0.32, "asymmetry": 0.47, "Vzz_axis": "at 58° to its shortest bond (to B)", "isotope": "11B", "quadrupole_coupling_size_MHz": 0.315, "highest_NQR_line_MHz": 0.163}, "B8": {"Vzz_1e21_V_per_m2": 0.34, "asymmetry": 0.27, "Vzz_axis": "at 56° to its shortest bond (to B)", "isotope": "11B", "quadrupole_coupling_size_MHz": 0.329, "highest_NQR_line_MHz": 0.167}, "B9": {"Vzz_1e21_V_per_m2": 0.32, "asymmetry": 0.51, "Vzz_axis": "at 56° to its shortest bond (to B)", "isotope": "11B", "quadrupole_coupling_size_MHz": 0.311, "highest_NQR_line_MHz": 0.162}, "Se1": {"Vzz_1e21_V_per_m2": 21.4, "asymmetry": 0.99}, "Se2": {"Vzz_1e21_V_per_m2": 21.6, "asymmetry": 0.94}, "Se3": {"Vzz_1e21_V_per_m2": -25.2, "asymmetry": 0.98}, "Se4": {"Vzz_1e21_V_per_m2": -25.3, "asymmetry": 0.97}, "Se5": {"Vzz_1e21_V_per_m2": -26.0, "asymmetry": 0.98}, "Se6": {"Vzz_1e21_V_per_m2": -25.3, "asymmetry": 0.98}, "Se7": {"Vzz_1e21_V_per_m2": -22.2, "asymmetry": 0.84}, "Se8": {"Vzz_1e21_V_per_m2": -25.6, "asymmetry": 0.96}, "Se9": {"Vzz_1e21_V_per_m2": -26.0, "asymmetry": 0.9}}}, "ground_state": {"method": "r²SCAN", "program": "dft", "energy_above_hull_meV_per_atom": 0, "magnetic_order": "none"}, "notes_on_the_results": {"notes": ["By Löwdin's projections, B1's p orbital along the axis of Vzz holds 0.69 electrons, and the two across it 0.83 each on average; B2's p orbital along the axis of Vzz holds 0.69 electrons, and the two across it 0.83 each on average; B6's p orbital along the axis of Vzz holds 0.69 electrons, and the two across it 0.83 each on average. These counts move charge from anions to cations, so they compare only between sites with like neighbours, and to about 0.03 electron. In our tests an imbalance of under 0.2 electron followed the gradient poorly.", "Where the asymmetry is near 1, Vzz's sign and axis say little."]}, "run_times": {"this_property": ["r²SCAN single point with electric field gradients (44 atoms, 36 k-points): 36 s on 16 vCPUs (AMD EPYC).", "r²SCAN single point (44 atoms, 36 k-points): 47 s on 16 vCPUs (AMD EPYC).", "Together these used 22 vCPU-minutes."]}}